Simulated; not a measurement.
{"formula": "Ba2Ir2Ga", "space_group": "C2/c", "property": "plasma frequency and Fermi velocity", "method": {"name": "r²SCAN", "program": "The DFT code and BoltzTraP2 26.3.1", "known_error": "In our tests on 28 metals, its plasma frequencies missed the measured ones by 13% in the median and were mostly too high, most of all in the magnets Fe and FeSn, at 1.7 and 2.6 times the measured."}, "notes": ["BoltzTraP2 interpolated the bands from 234 irreducible k-points. The sums over the Fermi surface are at 300 K, without spin–orbit coupling. The plasma frequency is Drude's, unscreened. All electrons are taken to have one mean free path λ, which isn't calculated. Correlations that make electrons heavier are left out."], "values": {"plasma_frequency_eV": 2.54, "rms_fermi_velocity_1e5_m_per_s": 3.6, "resistivity_times_mean_free_path_1e-16_ohm_m2": 30.4, "lowest_plasma_frequency_eV": 2.04, "highest_plasma_frequency_eV": 3.1, "resistivity_times_mean_free_path_along_best_axis_1e-16_ohm_m2": 22.1, "resistivity_times_mean_free_path_along_worst_axis_1e-16_ohm_m2": 43.0}, "structure": {"cell": {"a": 10.136, "b": 6.447, "c": 7.836, "beta": 101.52}, "sites": [["Ba", "8f", 0.146, 0.1367, 0.1372], ["Ir", "8f", 0.1401, 0.3521, 0.5106], ["Ga", "4e", 0, 0.5666, 0.25]], "relaxed_in": "r²SCAN", "starting_structure": "a calculated one from the Alexandria database"}, "ground_state": {"method": "r²SCAN", "program": "dft", "energy_above_hull_meV_per_atom": 75, "magnetic_order": "none"}, "notes_on_the_results": {"notes": ["The plasma frequency is 3.10 eV at 14° from a, 2.36 along b and 2.04 at 14° from the normal to the ab plane, with a root mean square of 2.54. On their own k-mesh, these sums have 0.48 states per eV and atom at the Fermi level.", "The resistivity times λ is 22.1 × 10⁻¹⁶ Ω m² at 17° from a, 33.0 along b and 43.0 at 17° from the normal to the ab plane, with a harmonic mean of 30.4."]}, "run_times": {"this_property": ["r²SCAN single point with band energies, 3 runs (10 atoms, 192 k-points): from 12 s (bands at 86 k-points) to 32 s (bands at 320 k-points) on 16 vCPUs (AMD EPYC), summing to 61 s.", "BoltzTraP2, band interpolation and Boltzmann transport, 2 runs (10 atoms, 5 bands): 2 s (234 irreducible k-points) and 3 s (86 irreducible k-points) on 4 vCPUs (Intel Xeon).", "Together these used 17 vCPU-minutes."]}}